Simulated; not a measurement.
{"formula": "Ta4Nb3V", "space_group": "P4/mmm", "property": "relaxed structure and formation energy", "method": {"name": "r²SCAN", "program": "dft", "known_error": "On magnetic metals in our tests, it missed measured formation enthalpies by 0.08 eV per atom and volumes by 2% on average. Its competing phases and elements may have used any of our builds. Put on one zero, their energies agreed within 0.13 meV per atom in nine of ten, but about one magnetic run in fifty ended in another state."}, "notes": ["A learned potential took the relaxation's first steps, and DFT finished it. No distortion of lower symmetry was looked for, except any that an order of spins or orbitals brings, so the crystal may be unstable against one.", "The values with spin–orbit coupling rest on a further run, with no atom moved and the spins started along c. All the others leave it out.", "The hull is built from a list of measured and predicted phases of these elements, in the same method. Most of those were relaxed by a learned potential and then loosely by DFT, which in a few left the potential's cell as it was.", "In our tests the cohesive energies of 22 transition metals missed by 0.4 eV per atom on average, and a compound carries its elements' errors in proportion.", "The states at the Fermi level are averaged over about 0.1 eV.", "A label such as Ta1 counts that element's sites, in the structure's order.", "The formation energy is relative to bcc Ta, bcc Nb and bcc V.", "Our list of phases has no other structure of this formula, so none was compared.", "r²SCAN can give a metal moments that are too large, or that the real one lacks, and can choose the wrong order."], "values": {"formation_energy_eV_per_atom": 0.005, "energy_above_hull_meV_per_atom": 36, "cohesive_energy_eV_per_atom": 6.97, "band_gap_eV": 0.0, "states_at_fermi_level_per_eV_per_atom": 1.19, "unenhanced_sommerfeld_coefficient_mJ_per_K2_per_mol_of_atoms": 2.81, "density_g_per_cm3": 12.44, "volume_Å3_per_atom": 17.58, "magnetic_order": "antiferromagnetic", "kind_of_order_is_decided_in_this_method": true, "net_moment_μB_per_formula_unit": 0.0, "formation_energy_with_spin_orbit_eV_per_atom": 0.003, "band_gap_with_spin_orbit_eV": 0.0, "states_at_fermi_level_with_spin_orbit_per_eV_per_atom": 1.23, "dimensions_of_bonding": 3, "is_polar": false, "nearest_neighbours_Å": {"Ta–V": 2.78, "Ta–Nb": 2.85}, "neighbours": {"Ta1": "8 Nb (4 at 2.85 and 4 at 2.86 Å) and 6 Ta (4 at 3.28, 1 at 3.32 and 1 at 3.35 Å)", "Ta2": "4 V at 2.78 Å, 4 Nb at 2.86 Å and 6 Ta (1 at 3.06, 4 at 3.28 and 1 at 3.32 Å)", "Nb1": "8 Ta at 2.86 Å and 6 Nb (4 at 3.28 and 2 at 3.32 Å)", "Nb2": "8 Ta (4 at 2.85 and 4 at 2.86 Å), 1 V at 3.20 Å and 5 Nb (4 at 3.28 and 1 at 3.32 Å)", "V": "8 Ta at 2.78 Å, 2 Nb at 3.20 Å and 4 V at 3.28 Å"}, "lowest_mixture_of_other_formulas": [{"formula": "Ta2Nb3", "space_group": "C2/m", "share_of_atoms": 0.625, "formation_energy_eV_per_atom": -0.005, "structure_is_by_analogy": true}, {"formula": "TaV2", "space_group": "P6_3/mmc", "share_of_atoms": 0.188, "formation_energy_eV_per_atom": -0.136, "structure_is_by_analogy": true}, {"formula": "Ta", "space_group": "P-42_1m", "share_of_atoms": 0.188, "formation_energy_eV_per_atom": -0.01, "lies_below_the_elements_reference": true, "structure_is_from": "the Materials Project"}], "energy_above_that_mixture_meV_per_atom": 36}, "structure": {"cell": {"a": 3.284, "c": 13.046}, "sites": [["Ta", "2g", 0, 0, 0.1283], ["Ta", "2g", 0, 0, 0.3827], ["Nb", "1c", 0.5, 0.5, 0], ["Nb", "2h", 0.5, 0.5, 0.2549], ["V", "1d", 0.5, 0.5, 0.5]], "relaxed_in": "r²SCAN", "before_relaxation": {"source": "a calculated one from the Alexandria database", "space_group": "P4/mmm", "cell": {"a": 3.287, "c": 13.107}, "sites": [["Ta", "2g", 0, 0, 0.1284], ["Ta", "2g", 0, 0, 0.3842], ["Nb", "1c", 0.5, 0.5, 0], ["Nb", "2h", 0.5, 0.5, 0.2559], ["V", "1d", 0.5, 0.5, 0.5]]}}, "notes_on_the_results": {"notes": ["The TaV₂ in the mixture lies 15 meV per atom below a measured form, which is in space group Fd-3m (COD 1527465)."]}, "run_times": {"relaxation_and_ground_state": ["The learned potential PET-OMat, first guess at the structure, which DFT may not use (8 atoms): 7 s on 4 vCPUs (AMD EPYC).", "r²SCAN single point, 7 runs: from 12 s (8 atoms, 64 k-points, spin-polarised) to 41 s (16 atoms, 128 k-points, spin-polarised, light settings) on 4 vCPUs (AMD EPYC), summing to 3.0 min.", "r²SCAN single point, 4 runs (spin-polarised): from 11 s (16 atoms, 128 k-points, light settings) to 38 s (32 atoms, 64 k-points, light settings) on 16 vCPUs (AMD EPYC), summing to 87 s.", "r²SCAN relaxation, 2 runs (spin-polarised, 4 steps): 11 s (8 atoms, 256 k-points) and 19 s (16 atoms, 128 k-points) on 16 vCPUs (AMD EPYC).", "r²SCAN single point with band energies (16 atoms, 324 k-points, bands at 102 k-points, spin-polarised): 38 s on 16 vCPUs (AMD EPYC).", "r²SCAN single point with density of states (16 atoms, 147 k-points, 1,176-point k-mesh for the density of states, spin-polarised): 22 s on 16 vCPUs (AMD EPYC).", "r²SCAN+SOC single point with density of states (16 atoms, 147 k-points, 1,176-point k-mesh for the density of states): 82 s on 16 vCPUs (AMD EPYC).", "Together these used 82 vCPU-minutes."]}}